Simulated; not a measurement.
{"material": "amorphous Si₇₈B₁₃Ca₉ oxynitride with 10% N", "nominal_atomic_percent": {"B": 4.72, "Ca": 3.26, "N": 6.37, "O": 57.36, "Si": 28.29}, "how_its_cells_were_made": "The learned potential PET-MAD-S 1.6 cooled 6 melts of about 100 atoms (starting temperature 4300 to 4500 K) at 120 K/ps, with its pressure corrected to DFT's, to 45% of their starting temperature, and then to 300 K in a few ps. VASP, in r²SCAN+rVV10 without spin, then relaxed each glass's atoms and volume at 0 K. Springs kept the hot anions from pairing. So fast a quench leaves more disorder than a real glass has, and the composition may really crystallise or unmix.", "cell": "Number 4 of 6. One cell's values scatter about the glass's.", "atoms_in_the_cell": {"B": 5, "Ca": 3, "N": 5, "O": 57, "Si": 27}, "structure": {"method": "A learned potential's quench, last relaxed in r²SCAN+rVV10 by our DFT code.", "cubic_cell_side_angstrom": 11.0, "positions_angstrom": {"B": [[2.64, 5.44, 5.75], [8.87, 6.73, 4.32], [1.86, 1.88, 4.29], [10.95, 8.09, 0.36], [7.59, 4.32, 0.45]], "Ca": [[1.65, 10.0, 2.41], [0.12, 0.33, 10.52], [7.68, 2.4, 9.23]], "N": [[0.68, 8.14, 6.03], [11.0, 2.63, 1.64], [3.44, 1.28, 7.44], [5.23, 10.94, 5.68], [7.07, 5.65, 1.0]], "O": [[6.84, 3.45, 10.85], [5.89, 9.4, 9.37], [1.7, 5.79, 4.82], [8.96, 4.19, 0.7], [2.79, 9.68, 4.9], [10.17, 6.49, 4.61], [1.87, 3.12, 3.51], [8.51, 6.71, 3.01], [4.02, 10.19, 10.84], [6.33, 4.15, 5.77], [4.54, 1.23, 1.41], [3.0, 8.6, 7.32], [0.97, 7.66, 3.24], [10.4, 9.02, 10.52], [9.75, 8.51, 8.13], [5.4, 6.56, 6.1], [2.56, 5.99, 6.99], [9.3, 1.34, 3.31], [6.07, 8.66, 4.7], [1.29, 8.02, 0.79], [3.7, 6.78, 9.15], [10.68, 10.8, 1.69], [2.03, 0.43, 0.68], [3.21, 1.23, 4.25], [8.59, 4.05, 8.24], [3.72, 4.65, 5.46], [10.28, 7.09, 1.03], [8.31, 10.24, 9.25], [10.98, 3.61, 10.12], [1.45, 2.04, 5.69], [8.09, 7.76, 10.29], [0.92, 1.73, 8.36], [7.6, 4.29, 3.44], [3.67, 1.92, 10.16], [7.91, 6.9, 5.29], [1.32, 10.65, 6.92], [6.22, 6.21, 9.51], [5.66, 7.91, 0.43], [4.9, 4.68, 7.89], [4.33, 4.58, 10.44], [2.46, 3.49, 0.87], [7.86, 10.59, 4.76], [6.31, 10.33, 0.99], [9.35, 1.7, 10.62], [10.01, 6.19, 7.22], [7.64, 2.15, 5.1], [1.07, 7.35, 8.59], [0.14, 4.0, 7.45], [6.22, 0.68, 8.1], [0.93, 0.91, 3.6], [7.09, 9.48, 7.01], [4.62, 10.33, 3.12], [6.0, 6.34, 3.5], [9.06, 4.27, 5.68], [1.04, 5.26, 2.01], [2.26, 3.87, 9.13], [6.69, 1.05, 2.93]], "Si": [[4.78, 5.55, 9.24], [3.93, 10.86, 4.51], [10.85, 7.51, 7.48], [6.79, 6.87, 10.86], [1.95, 9.31, 6.28], [5.44, 9.43, 10.93], [7.26, 5.71, 2.66], [7.91, 1.02, 3.99], [6.61, 9.92, 5.52], [7.69, 3.76, 4.99], [0.78, 3.34, 8.75], [9.99, 3.02, 0.28], [3.52, 0.72, 0.25], [6.91, 10.18, 8.43], [10.71, 1.16, 2.54], [0.65, 7.02, 4.73], [2.61, 7.19, 8.05], [1.82, 1.23, 7.03], [0.7, 6.79, 1.85], [5.58, 0.25, 2.12], [9.07, 8.79, 9.56], [6.33, 7.09, 4.9], [1.37, 3.6, 2.07], [4.87, 0.74, 7.12], [9.62, 4.6, 7.19], [3.18, 3.45, 10.43], [5.07, 4.97, 6.32]]}}, "density": {"method": "The volume that VASP's r²SCAN+rVV10 gave after the learned potential's quench.", "known_error": "It was 4% from the measured density (root mean square) in 45 oxide glasses and dense films.", "g_per_cm3": 2.39}, "thermal_conductivity": {"method": "Calculated by the harmonic theory of Allen and Feldman, in r²SCAN+rVV10 without spin, by our plane-wave PAW DFT code. That relaxed the cell's atoms again at its volume, to 0.003 eV/Å, and found its force constants by perturbation theory, at 500 eV and Γ. They were interpolated to 4×4×4 wavevectors, with the long-ranged forces of the Born charges. A mode's diffusivity sums its couplings to the others by the heat flux, and we gave that sum's delta function a Gaussian's standard deviation of 1.6 meV, which is four spacings of the lower half of the modes. The modes have Bose–Einstein statistics, and the structure is frozen at every temperature. Anharmonicity, the long free paths of sound waves, any electrons' heat and a film's interfaces are left out.", "known_error": "It usually reads low, and it failed its check on films. For about 55 bulk oxide glasses at room temperature, it gave a median 0.8 of the measured value, and 0.65 to 1.1 for eight in ten. About a quarter of those were measured as diffusivities, which we multiplied by our own heat capacities. For 19 oxide and nitride films the median was 0.8 too, but that range was 0.5 to 1.6, and it predicted the changes between one laboratory's films no better than assuming none. In–Zn and In–Ga–Zn oxides read 0.45 to 0.75, and no oxide of Hf or Zr could be checked. Other temperatures are nearly unchecked, and the cold values can be much lower still, as Si₃N₄'s was at 100 K.", "at_300_k_w_per_m_k": 0.855, "along_x_y_and_z_at_300_k_w_per_m_k": [0.878, 0.758, 0.929], "by_temperature_w_per_m_k": {"100 K": 0.424, "150 K": 0.59, "200 K": 0.706, "250 K": 0.791, "300 K": 0.855, "400 K": 0.944, "500 K": 1.0, "600 K": 1.04}}, "dielectric_response": {"method": "Perturbation theory in r²SCAN+rVV10 by our DFT code, on a shifted 2×2×2 mesh, with the ions' part from the harmonic modes at Γ. One soft mode can dominate that part in a cell.", "known_error": "These weren't themselves checked against measurements. In 356 oxide cells both constants were a median 2% above those of a method in VASP, whose static constant erred by about 25% against measured oxides. That one was 1.6 to 1.8 times too high for five of nine films with much La or Zr, and only 0.4 to 0.6 of the four highest measured constants, those of Nb₂O₅, SrTa₂O₆, LaLuO₃ and a bismuth borate.", "electronic_dielectric_constant": 2.39, "static_dielectric_constant": 4.79, "mean_born_charges_e": {"B": 2.19, "Ca": 2.28, "N": -1.91, "O": -1.64, "Si": 3.15}}, "run_times": ["r²SCAN+rVV10 relaxation, perturbation theory with a field and Allen–Feldman sums in our DFT code (97 atoms): 385 s on 16 vCPUs (AMD EPYC)."]}